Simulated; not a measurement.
{"formula": "Cu2ZrSe2S", "space_group": "C2/m", "property": "orbital make-up of the electronic states", "method": {"name": "r²SCAN, with Löwdin's projections of the states", "program": "our DFT code", "known_error": "In our tests on 61 crystals, our DFT code and VASP agreed within 0.05 eV on a centre and 1 point on a share nine times in ten, but another choice of orbitals often changes a share by 10 to 60% of itself, and typically moves a centre by 0.1 eV, or by 0.3 for an early metal's d and 0.7 for a metal's p."}, "notes": ["Our DFT code projects the states on free atoms' orbitals, made orthogonal by Löwdin's method, and our own script averages over energy, so counts and shares are approximate.", "A shell's centre is the mean energy of the middle 80% of its filled states, over all its element's atoms, and its marks are the means around their 10% and 90% points. Its count includes its share of the bonds, so a formally empty shell has one too.", "Energies are from the valence-band top, and states are counted down to −12 eV, or −17 for Zr 4d, Se 4p and S 3p. A shell may have gaps between its marks, so its centre is a mean and needn't be a level. Weight in a distant band can pull a mark far out, and the centre too.", "The shares of the highest filled and the lowest empty state are means over any states that are degenerate with them. Those within 0.3 eV can differ, since a flatter band nearby can outweigh that state.", "The rest of the states lies in shells that aren't named, such as most elements' outer s, or in no orbital, as between the atoms. Most metals' empty p shells aren't projected on, so their neighbours' counts and shares take in part of that weight.", "These states are calculated without spin–orbit coupling, which would split Se 4p.", "The remaining notes are on the crystal's structure and ground state.", "r²SCAN puts Cu's and Ag's filled d levels too high, so such a compound's gap is typically 0.6 to 1.1 eV too narrow, and can close."], "caution": "The crystal's structure or ground state is in some doubt; see the notes after the results.", "values": {"filled_shells": {"Cu 3d": {"electrons_per_atom": 9.7, "centre_eV": -2.34, "lower_mark_eV": -4.0, "upper_mark_eV": -1.1}, "Zr 4d": {"electrons_per_atom": 2.8, "centre_eV": null, "lower_mark_eV": null, "upper_mark_eV": -1.0}, "Se 4p": {"electrons_per_atom": 4.7, "centre_eV": -3.39, "lower_mark_eV": -5.4, "upper_mark_eV": -1.0}, "S 3p": {"electrons_per_atom": 4.7, "centre_eV": -3.49, "lower_mark_eV": -5.4, "upper_mark_eV": -0.8}}, "shares_within_0.3_eV_of_the_valence_band_top_percent": {"Se 4p": 37, "Cu 3d": 36, "S 3p": 18, "Zr 4d": 6, "the rest": 3}, "shares_within_0.3_eV_of_the_conduction_band_bottom_percent": {"Zr 4d": 72, "Se 4p": 13, "Cu 3d": 5, "S 3p": 1, "the rest": 9}, "shares_of_the_highest_filled_state_percent": {"Se 4p": 57, "Cu 3d": 28, "S 3p": 9, "Zr 4d": 5, "the rest": 1}, "shares_of_the_lowest_empty_state_percent": {"Zr 4d": 74, "Se 4p": 12, "Cu 3d": 3, "S 3p": 1, "the rest": 10}}, "structure": {"cell": {"a": 19.306, "b": 3.839, "c": 6.833, "beta": 99.41}, "sites": [["Cu", "4i", 0.0487, 0, 0.1611], ["Cu", "4i", 0.2916, 0, 0.5632], ["Zr", "4i", 0.3537, 0, 0.9669], ["Se", "4i", 0.078, 0, 0.8173], ["Se", "4i", 0.2463, 0, 0.2172], ["S", "4i", 0.4096, 0, 0.6732]], "relaxed_in": "r²SCAN", "starting_structure": "a calculated one from the Open Quantum Materials Database"}, "ground_state": {"method": "r²SCAN", "program": "our DFT code", "energy_above_hull_meV_per_atom": 9, "magnetic_order": "none"}, "notes_on_the_results": {"notes": ["Part of Zr 4d lies far down, among the s bands, which pull its lower mark down to −9.3 eV, and can pull its centre too, which comes out at −3.33 eV, so neither is given as a value.", "The remaining notes are on the crystal's structure and ground state.", "The crystal lies 9 meV per atom above another structure of this formula, one from OQMD in space group C2/m too but with its atoms arranged differently."]}, "run_times": {"this_property": ["Our DFT code, r²SCAN single point with density of states (12 atoms, 320 k-points, 2,025-point k-mesh for the density of states): 74 s on 16 vCPUs (AMD EPYC)."]}}